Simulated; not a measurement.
{"formula": "Ta4MoMn", "space_group": "P4/mmm", "property": "relaxed structure and formation energy", "method": {"name": "r²SCAN", "program": "our DFT code", "known_error": "On alloys and other crystals with few anions or none in our tests, it missed measured formation enthalpies by 0.05 eV per atom and volumes by 1.5% on average. Its competing phases and elements may have used any of our builds. Put on one zero, their energies agreed within 0.13 meV per atom in nine of ten, but about one magnetic run in fifty ended in another state."}, "notes": ["A learned potential took the relaxation's first steps, and DFT finished it. No distortion of lower symmetry was looked for, except any that an order of spins or orbitals brings, so the crystal may be unstable against one.", "The values with spin–orbit coupling rest on a further run, with no atom moved. All the others leave it out. In our tests on six compounds, our DFT code and VASP differed by 0.01 eV per atom on average in the coupling's effect on the formation energy.", "The hull is built from a list of measured and predicted phases of these elements, in the same method. Most of those were relaxed by a learned potential and then loosely by DFT, which in a few left the potential's cell as it was.", "In our tests the cohesive energies of 22 transition metals missed by 0.4 eV per atom on average, and a compound carries its elements' errors in proportion.", "The states at the Fermi level are averaged over about 0.1 eV.", "A label such as Ta1 counts that element's sites, in the structure's order.", "The formation energy is relative to bcc Ta, bcc Mo and antiferromagnetic δ-Mn (lower in r²SCAN than its usual form).", "Our list of phases has no other structure of this formula, so none was compared."], "values": {"formation_energy_eV_per_atom": -0.104, "energy_above_hull_meV_per_atom": 23, "cohesive_energy_eV_per_atom": 6.88, "band_gap_eV": 0.0, "states_at_fermi_level_per_eV_per_atom": 0.56, "unenhanced_sommerfeld_coefficient_mJ_per_K2_per_mol_of_atoms": 1.33, "density_g_per_cm3": 14.85, "volume_Å3_per_atom": 16.3, "magnetic_order": "none", "formation_energy_with_spin_orbit_eV_per_atom": -0.114, "band_gap_with_spin_orbit_eV": 0.0, "states_at_fermi_level_with_spin_orbit_per_eV_per_atom": 0.59, "dimensions_of_bonding": 3, "is_polar": false, "nearest_neighbours_Å": {"Ta–Mn": 2.68, "Ta–Mo": 2.75}, "neighbours": {"Ta1": "4 Mn at 2.68 Å, 9 Ta (4 at 2.88, 1 at 2.97 and 4 at 3.16 Å) and 1 Mo at 3.41 Å", "Ta2": "4 Mo at 2.75 Å, 9 Ta (4 at 2.88, 4 at 3.16 and 1 at 3.19 Å) and 1 Mn at 3.29 Å", "Mo": "10 Ta (8 at 2.75 and 2 at 3.41 Å) and 4 Mo at 3.16 Å", "Mn": "10 Ta (8 at 2.68 and 2 at 3.29 Å) and 4 Mn at 3.16 Å"}, "lowest_mixture_of_other_formulas": [{"formula": "Ta5Mo2", "space_group": "C2/m", "share_of_atoms": 0.583, "formation_energy_eV_per_atom": -0.141, "structure_is_from": "Alexandria"}, {"formula": "TaMn", "space_group": "Pm-3m", "share_of_atoms": 0.333, "formation_energy_eV_per_atom": -0.131, "structure_is_by_analogy": true}, {"formula": "Ta", "space_group": "P-42_1m", "share_of_atoms": 0.083, "formation_energy_eV_per_atom": -0.01, "lies_below_the_elements_reference": true, "structure_is_from": "the Materials Project"}], "energy_above_that_mixture_meV_per_atom": 23}, "structure": {"cell": {"a": 3.162, "c": 9.78}, "sites": [["Ta", "2g", 0, 0, 0.3483], ["Ta", "2h", 0.5, 0.5, 0.1631], ["Mo", "1a", 0, 0, 0], ["Mn", "1d", 0.5, 0.5, 0.5]], "relaxed_in": "r²SCAN", "before_relaxation": {"source": "a calculated one from the Alexandria database", "space_group": "P4/mmm", "cell": {"a": 3.18, "c": 9.813}, "sites": [["Ta", "2g", 0, 0, 0.3476], ["Ta", "2h", 0.5, 0.5, 0.1634], ["Mo", "1a", 0, 0, 0], ["Mn", "1d", 0.5, 0.5, 0.5]]}}, "notes_on_the_results": {"notes": ["The relaxed crystal is itself among the listed phases, one from Alexandria.", "No lower state came from starting with parallel or opposed spins."]}, "run_times": {"relaxation_and_ground_state": ["The learned potential PET-OMat, first guess at the structure, which DFT may not use (6 atoms): 9 s on 4 vCPUs (AMD EPYC).", "Our DFT code, r²SCAN single point, 15 runs: from 7 s (6 atoms, 324 k-points, light settings) to 38 s (12 atoms, 144 k-points, spin-polarised, light settings) on 4 vCPUs (AMD EPYC), summing to 4.2 min.", "Our DFT code, r²SCAN single point (24 atoms, 96 k-points, spin-polarised, light settings): 25 s on 16 vCPUs (AMD EPYC).", "Our DFT code, r²SCAN relaxation (6 atoms, 392 k-points, 5 steps): 15 s on 4 vCPUs (AMD EPYC).", "Our DFT code, r²SCAN relaxation, 5 runs: from 8 s (6 atoms, 968 k-points, 5 steps) to 26 s (12 atoms, 162 k-points, spin-polarised, 8 steps) on 16 vCPUs (AMD EPYC), summing to 74 s.", "Our DFT code, r²SCAN single point (6 atoms, 288 k-points, spin-polarised, light settings): 23 s on 4 vCPUs (AMD EPYC).", "Our DFT code, r²SCAN single point with band energies (6 atoms, 486 k-points, bands at 234 k-points): 18 s on 4 vCPUs (AMD EPYC).", "Our DFT code, r²SCAN single point with density of states (6 atoms, 243 k-points, 1,944-point k-mesh for the density of states): 10 s on 4 vCPUs (AMD EPYC).", "Our DFT code, r²SCAN+SOC single point with density of states (6 atoms, 243 k-points, 1,944-point k-mesh for the density of states): 12 s on 16 vCPUs (AMD EPYC).", "Together these used 51 vCPU-minutes."]}}